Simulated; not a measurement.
{"material": "amorphous SiO₂/largely crystalline HfO₂ with an oxide layer of 50% Ga and 50% In", "family": "dipole layers between amorphous silica and largely crystalline hafnia", "design": {"dopant": "Ga", "codopant": "In", "share": 50}, "added_cations_1e14_per_cm2": {"Ga": 3.63, "In": 3.63}, "method": "Learned potentials made this structure. NEP89 quenched the two films, and PET-MAD relaxed them, and then, with every mass set to 25 u, melted the middle of the stack at 5000 K, held it at 3200 K for 4.5 ps, cooled it to 1400 K in 9 ps and then to 100 K, and relaxed it. r²SCAN at 500 eV (PAW, Γ point, dipole correction) then relaxed it for up to 12 steps, towards 0.12 eV/Å. Atoms tagged 0 stayed where the potentials put them, and those tagged 2 moved as one body. The undoped stacks' and crystalline oxides' values were calculated beforehand in the DFT code, with the same PAW files. A threshold shift is the vacuum step of a blank, which is the same stack with a layer of HfO₂, less this stack's.", "check_against_measurements": "This method missed its check: for six elements, differences between mean shifts were 0.32 V off, where 0.25 was allowed and predicting no change gives 0.44. That supports a large change's direction, and not its size. The other quantities are unchecked. No measured shift was compared for Ga. No measured shift was compared for In.", "limits": "There is no silicon channel, gate metal or fixed charge, and the layer was put at the interface by hand. The potentials have no explicit long-range electrostatics. PET-MAD's energies favour large dipoles more than r²SCAN's do, so it probably exaggerates differences between layers. The slab's free faces can set its gap. The melt's height is fixed by an assumed volume for each oxide, which the added thickness mostly repeats.", "note": "This is one small glass. Its step scatters from glass to glass by 0.6 to 1.2 V, depending on the layer, so only the mean of many is a prediction. A state's shares are as the DFT code divides it among the atoms, and another division would give other shares.", "zero_of_the_shifts": "The blank only adds HfO₂ to HfO₂, which should shift nothing, yet its vacuum step lies 0.26 ± 0.05 V from that of the stack with no layer, for an unknown cause. So the zero of these shifts is unsure by about that much, and those from the blank were mostly more negative than the measured ones. This layer's mean shift is negative from the blank and positive from the stack with no layer, so the calculation doesn't show which way it moves a threshold.", "threshold_shift_of_all_cells_V": {"mean": -0.091, "standard_error": 0.069, "cells": 128, "mean_from_the_stack_with_no_layer": 0.173}, "r2SCAN": {"vacuum_step_hafnia_less_silica_eV": -0.355, "slab_gap_eV": 3.057, "highest_filled_state_shares": {"Si": 0.0, "O": 0.95, "Hf": 0.05, "In": 0.0, "Ga": 0.0}, "lowest_empty_state_shares": {"Si": 0.05, "O": 0.58, "Hf": 0.05, "In": 0.26, "Ga": 0.07}, "threshold_shift_V": -1.064, "largest_force_left_eV_per_angstrom": 0.094, "dopants": {"Ga": {"effective_coordination_number": 4.1, "oxygen_bond_angstrom": 1.881, "share_of_its_oxygens_on_Si": 0.38, "share_of_its_oxygens_on_Hf": 0.56}, "In": {"effective_coordination_number": 4.86, "oxygen_bond_angstrom": 2.126, "share_of_its_oxygens_on_Si": 0.26, "share_of_its_oxygens_on_Hf": 0.79}}, "Si_O_Si_bridges": 42, "oxygens_on_one_Si": 12, "O_O_bonds": 0}, "structure_from_the_learned_potentials": {"cell_angstrom": [10.5, 10.5, 29.0], "elements": "Si O O Si Si Si Si O O Si Si O Si O O O O O O Si O O Si O O O O Si O Si O Si O O O O O O Si O O O Si O Si O Si Si O Si O Si Si O O Si O O O O O O O Si O Si O O O O O O O O O Hf Hf Hf O O O Hf O Hf O Hf O Hf Hf Hf O O O Hf O O Hf Hf O O Hf Hf O O O Hf O O Hf O O Hf O O O O O Hf Hf O O Hf O O Hf O O Hf Hf O O O O O O O O O O O Hf O O O O In O Ga O Ga O In O O In O O O Ga O O In Ga O", "tags": "00011000001101010111011001100101111101110100111110001101111001001010101012121222221222212211211211212121112211121121212211221222211121121121112211111111111111111111", "positions_angstrom": [[0.76, 0.581, 5.984], [4.452, 4.374, 8.15], [8.65, 3.185, 6.873], [2.333, 5.188, 10.947], [10.134, 3.651, 10.399], [4.683, 7.5, 6.683], [5.706, 1.906, 6.076], [0.191, 9.733, 6.69], [2.17, 0.05, 5.331], [8.631, 1.666, 6.284], [6.428, 7.018, 10.724], [4.844, 7.394, 10.476], [9.533, 9.768, 7.833], [10.309, 8.514, 16.085], [4.379, 6.017, 6.07], [0.946, 4.411, 10.886], [1.183, 1.844, 6.909], [10.172, 10.342, 17.956], [8.093, 4.5, 14.065], [7.93, 0.513, 12.506], [5.341, 3.475, 5.811], [5.358, 0.032, 9.995], [4.084, 2.392, 13.597], [3.704, 10.429, 7.586], [3.813, 7.754, 8.039], [3.692, 10.062, 12.06], [9.119, 3.716, 11.666], [9.352, 4.511, 7.476], [2.787, 3.875, 6.173], [1.283, 8.265, 15.49], [4.206, 8.718, 5.693], [8.811, 3.287, 13.192], [10.241, 9.979, 9.267], [0.476, 4.419, 15.897], [2.196, 7.644, 16.752], [8.867, 0.434, 11.212], [7.197, 1.58, 5.533], [7.305, 8.295, 11.177], [3.582, 3.437, 9.209], [6.526, 5.865, 11.883], [8.646, 0.603, 7.526], [3.566, 4.18, 10.651], [1.56, 3.396, 7.12], [2.054, 3.38, 8.665], [3.495, 7.592, 9.598], [2.566, 8.435, 19.513], [1.229, 6.97, 12.87], [2.282, 9.564, 11.42], [2.332, 5.878, 12.412], [7.62, 7.162, 7.832], [9.89, 1.242, 5.29], [4.726, 0.668, 8.616], [4.954, 0.443, 11.565], [1.138, 0.208, 11.307], [8.622, 8.436, 7.829], [10.308, 0.572, 10.449], [7.07, 6.626, 9.267], [3.904, 1.873, 9.398], [2.514, 2.799, 13.613], [9.582, 4.357, 9.073], [0.354, 4.46, 6.841], [2.702, 8.96, 9.983], [4.675, 0.869, 5.356], [4.265, 4.461, 6.525], [1.658, 8.427, 12.343], [3.661, 10.243, 5.961], [2.447, 6.38, 9.845], [8.454, 5.859, 7.248], [10.209, 6.693, 12.426], [5.608, 1.663, 7.693], [10.413, 2.103, 10.006], [6.298, 7.531, 6.945], [9.664, 2.617, 17.638], [6.576, 1.608, 23.707], [10.02, 2.754, 14.116], [5.138, 1.606, 22.182], [3.373, 3.495, 19.53], [10.393, 5.102, 22.177], [6.25, 10.355, 21.895], [9.02, 5.1, 23.646], [3.724, 6.862, 21.702], [10.388, 1.606, 22.178], [8.446, 9.863, 13.513], [5.135, 8.608, 22.187], [3.722, 10.36, 21.699], [7.723, 10.355, 23.279], [8.982, 3.346, 21.694], [4.052, 6.968, 19.625], [7.726, 6.854, 23.28], [7.726, 3.351, 23.277], [7.507, 0.677, 18.775], [6.305, 10.49, 12.468], [3.764, 8.612, 23.659], [1.615, 5.324, 17.355], [4.941, 5.034, 20.08], [8.976, 6.856, 21.695], [3.719, 10.418, 19.469], [8.901, 10.267, 19.597], [1.324, 8.607, 23.707], [10.045, 5.026, 20.096], [2.473, 6.856, 23.284], [9.08, 3.384, 19.455], [6.259, 3.354, 21.886], [7.137, 3.371, 19.372], [4.6, 0.402, 17.623], [0.978, 1.584, 18.072], [1.009, 3.354, 21.886], [6.581, 5.102, 23.707], [3.311, 0.185, 16.014], [4.682, 8.946, 15.367], [1.324, 7.02, 14.477], [2.475, 3.354, 23.281], [7.175, 7.573, 14.038], [0.278, 6.711, 18.118], [1.002, 6.856, 21.893], [4.973, 8.776, 20.06], [1.0, 10.357, 21.893], [9.064, 6.732, 19.409], [2.471, 10.357, 23.283], [9.016, 8.606, 23.65], [3.273, 5.147, 16.155], [6.433, 9.353, 14.486], [3.766, 1.607, 23.656], [3.731, 3.353, 21.698], [6.415, 5.052, 18.466], [6.251, 6.857, 21.896], [1.329, 5.104, 23.707], [10.387, 8.607, 22.179], [5.142, 5.104, 22.183], [7.186, 6.373, 19.645], [4.858, 1.628, 20.02], [10.264, 8.564, 20.064], [8.972, 10.357, 21.693], [2.666, 5.531, 19.137], [2.388, 1.579, 19.58], [6.576, 8.605, 23.71], [6.712, 3.574, 16.649], [7.425, 9.962, 15.983], [1.323, 1.61, 23.708], [5.073, 6.627, 17.906], [0.984, 8.595, 18.375], [8.513, 5.139, 17.94], [3.77, 5.105, 23.652], [9.016, 1.601, 23.652], [1.996, 9.584, 14.981], [8.688, 7.955, 12.586], [1.821, 1.726, 16.155], [6.632, 5.698, 13.701], [10.072, 1.567, 19.977], [8.861, 9.366, 16.843], [8.421, 8.504, 18.396], [8.842, 3.963, 16.185], [4.597, 3.532, 17.893], [2.181, 10.262, 17.822], [6.033, 1.903, 18.17], [5.728, 5.807, 15.281], [4.367, 1.115, 14.615], [1.648, 3.522, 18.286], [4.968, 4.153, 15.904], [5.014, 3.584, 14.154], [7.785, 2.005, 13.079], [4.235, 7.048, 16.064], [1.215, 3.0, 14.874], [4.642, 1.937, 12.096]]}, "structure_after_r2SCAN": {"cell_angstrom": [10.5, 10.5, 29.0], "elements": "Si O O Si Si Si Si O O Si Si O Si O O O O O O Si O O Si O O O O Si O Si O Si O O O O O O Si O O O Si O Si O Si Si O Si O Si Si O O Si O O O O O O O Si O Si O O O O O O O O O Hf Hf Hf O O O Hf O Hf O Hf O Hf Hf Hf O O O Hf O O Hf Hf O O Hf Hf O O O Hf O O Hf O O Hf O O O O O Hf Hf O O Hf O O Hf O O Hf Hf O O O O O O O O O O O Hf O O O O In O Ga O Ga O In O O In O O O Ga O O In Ga O", "tags": "00011000001101010111011001100101111101110100111110001101111001001010101012121222221222212211211211212121112211121121212211221222211121121121112211111111111111111111", "positions_angstrom": [[0.76, 0.581, 5.984], [4.452, 4.374, 8.15], [8.65, 3.185, 6.873], [2.352, 5.18, 10.935], [10.17, 3.629, 10.372], [4.683, 7.5, 6.683], [5.706, 1.906, 6.076], [0.191, 9.733, 6.69], [2.17, 0.05, 5.331], [8.631, 1.666, 6.284], [6.43, 7.009, 10.715], [4.842, 7.368, 10.477], [9.533, 9.768, 7.833], [10.472, 8.568, 16.087], [4.379, 6.017, 6.07], [0.972, 4.389, 10.881], [1.183, 1.844, 6.909], [10.336, 10.364, 17.908], [8.22, 4.501, 14.018], [7.994, 0.516, 12.473], [5.341, 3.475, 5.811], [5.393, 0.039, 9.975], [4.202, 2.418, 13.552], [3.704, 10.429, 7.586], [3.813, 7.754, 8.039], [3.731, 10.112, 12.036], [9.154, 3.646, 11.632], [9.352, 4.511, 7.476], [2.787, 3.875, 6.173], [1.403, 8.262, 15.421], [4.206, 8.718, 5.693], [8.899, 3.255, 13.176], [10.259, 9.965, 9.255], [0.629, 4.41, 15.842], [2.344, 7.627, 16.651], [8.89, 0.489, 11.15], [7.197, 1.58, 5.533], [7.292, 8.301, 11.149], [3.584, 3.432, 9.206], [6.565, 5.863, 11.869], [8.646, 0.603, 7.526], [3.588, 4.181, 10.641], [1.56, 3.396, 7.12], [2.054, 3.38, 8.665], [3.498, 7.584, 9.597], [2.757, 8.423, 19.396], [1.262, 6.978, 12.811], [2.327, 9.585, 11.411], [2.372, 5.877, 12.393], [7.62, 7.162, 7.832], [9.89, 1.242, 5.29], [4.726, 0.668, 8.616], [5.02, 0.456, 11.55], [1.159, 0.206, 11.29], [8.622, 8.436, 7.829], [10.345, 0.58, 10.416], [7.066, 6.622, 9.256], [3.896, 1.866, 9.392], [2.634, 2.832, 13.549], [9.582, 4.357, 9.073], [0.354, 4.46, 6.841], [2.735, 8.968, 9.977], [4.675, 0.869, 5.356], [4.265, 4.461, 6.525], [1.741, 8.435, 12.337], [3.661, 10.243, 5.961], [2.445, 6.372, 9.828], [8.454, 5.859, 7.248], [10.276, 6.714, 12.253], [5.608, 1.663, 7.693], [10.473, 2.096, 9.934], [6.298, 7.531, 6.945], [9.842, 2.627, 17.594], [6.764, 1.621, 23.644], [10.136, 2.74, 14.073], [5.325, 1.62, 22.119], [3.566, 3.486, 19.467], [10.581, 5.115, 22.114], [6.438, 10.369, 21.832], [9.208, 5.114, 23.583], [3.912, 6.875, 21.639], [10.576, 1.619, 22.116], [8.559, 9.842, 13.422], [5.323, 8.621, 22.124], [3.91, 10.373, 21.636], [7.911, 10.368, 23.216], [9.17, 3.36, 21.631], [4.238, 6.973, 19.568], [7.914, 6.868, 23.217], [7.914, 3.365, 23.214], [7.695, 0.666, 18.682], [6.373, 10.492, 12.446], [3.952, 8.625, 23.596], [1.78, 5.313, 17.317], [5.126, 5.031, 20.008], [9.164, 6.87, 21.632], [3.904, 10.423, 19.397], [9.073, 10.276, 19.548], [1.512, 8.62, 23.644], [10.233, 5.03, 20.024], [2.661, 6.87, 23.221], [9.252, 3.384, 19.414], [6.447, 3.368, 21.823], [7.316, 3.362, 19.299], [4.767, 0.409, 17.544], [1.148, 1.588, 18.029], [1.197, 3.367, 21.824], [6.769, 5.116, 23.644], [3.446, 0.176, 15.955], [4.829, 8.94, 15.329], [1.272, 7.02, 14.414], [2.663, 3.367, 23.218], [7.29, 7.55, 14.004], [0.451, 6.717, 18.056], [1.19, 6.869, 21.83], [5.153, 8.784, 19.992], [1.188, 10.371, 21.83], [9.24, 6.737, 19.359], [2.659, 10.371, 23.22], [9.204, 8.62, 23.587], [3.414, 5.14, 16.099], [6.568, 9.334, 14.452], [3.954, 1.62, 23.593], [3.919, 3.366, 21.635], [6.599, 5.052, 18.403], [6.439, 6.87, 21.833], [1.517, 5.117, 23.644], [10.575, 8.62, 22.116], [5.33, 5.117, 22.12], [7.365, 6.356, 19.599], [5.046, 1.638, 19.936], [10.455, 8.583, 20.002], [9.16, 10.37, 21.63], [2.859, 5.534, 19.06], [2.572, 1.57, 19.527], [6.764, 8.619, 23.647], [6.894, 3.563, 16.582], [7.581, 9.983, 15.913], [1.511, 1.623, 23.645], [5.261, 6.63, 17.846], [1.144, 8.598, 18.303], [8.682, 5.164, 17.87], [3.957, 5.118, 23.589], [9.204, 1.614, 23.589], [2.152, 9.56, 14.9], [8.737, 7.937, 12.495], [1.958, 1.716, 16.087], [6.75, 5.67, 13.683], [10.251, 1.573, 19.918], [9.006, 9.406, 16.81], [8.599, 8.51, 18.352], [9.012, 3.959, 16.146], [4.764, 3.523, 17.806], [2.345, 10.269, 17.758], [6.223, 1.897, 18.078], [5.874, 5.789, 15.268], [4.471, 1.132, 14.551], [1.843, 3.513, 18.232], [5.11, 4.134, 15.879], [5.14, 3.598, 14.114], [7.867, 1.977, 13.116], [4.38, 7.036, 16.023], [1.344, 2.992, 14.824], [4.754, 1.965, 12.049]]}, "run_times": ["melt and quench of 2 cells with the learned potential PET-MAD, 64 runs (164 atoms): 2,065 to 4,685 s each on 4 vCPUs (AMD EPYC, Intel Xeon).", "r²SCAN relaxation, 128 runs (164 atoms): 97 to 764 s each on 16 vCPUs (AMD EPYC, Intel Xeon).", "HSE06 single point, 4 runs (164 atoms): 404 to 773 s each on 16 vCPUs (AMD EPYC, Intel Xeon)."]}